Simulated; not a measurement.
{"formula": "RuGa", "space_group": "Pm-3m", "property": "Bader charges", "method": {"name": "r²SCAN, with Bader's analysis of the density", "program": "our DFT code", "known_error": "In our tests on over 100 crystals, our DFT code's and VASP's mean charges of an element differed by 0.01 e in the median, and by about 0.3 e at most, in perchlorates, where our DFT code's match a calculation with all the electrons."}, "notes": ["A Bader charge is not an oxidation state: in a salt it's usually smaller, and in an alloy it also counts how the atoms share the space.", "Our own script averages the atoms' charges, and gives any maximum of the density on a bond between two like atoms of a non-metal or metalloid to those atoms.", "Electrons between the atoms, as in an electride, count as an atom's unless the density has a maximum there."], "caution": "The crystal's structure or ground state is in some doubt; see the notes after the results.", "structure": {"cell": {"a": 2.998}, "sites": [["Ru", "1a", 0, 0, 0], ["Ga", "1b", 0.5, 0.5, 0.5]], "relaxed_in": "r²SCAN", "starting_structure": "a measured one from the Crystallography Open Database"}, "values": {"mean_charges_e": {"Ru": -0.56, "Ga": 0.56}, "mean_basin_volumes_Å3": {"Ru": 16.2, "Ga": 10.8}}, "ground_state": {"method": "r²SCAN", "program": "our DFT code", "energy_above_hull_meV_per_atom": 5, "magnetic_order": "none"}, "notes_on_the_results": {"notes": ["The remaining notes are on the crystal's structure and ground state.", "Learned potentials relaxed some other structures of this formula and put them higher, and DFT didn't calculate them, so one may still be lower."]}, "run_times": {"this_property": ["Our DFT code, r²SCAN single point with Bader charges (2 atoms, 8,788 k-points): 3 s on 4 vCPUs (AMD EPYC)."]}}